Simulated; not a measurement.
{"formula": "EuMg2H6", "space_group": "P4/mmm", "property": "orbital make-up of the electronic states", "method": {"name": "r²SCAN, with Löwdin's projections of the states", "program": "our DFT code", "known_error": "In our tests on 61 crystals, our DFT code and VASP agreed within 0.05 eV on a centre and 1 point on a share nine times in ten, but another choice of orbitals often changes a share by 10 to 60% of itself, and typically moves a centre by 0.1 eV, or by 0.3 for an early metal's d and 0.7 for a metal's p."}, "notes": ["Our DFT code projects the states on free atoms' orbitals, made orthogonal by Löwdin's method, and our own script averages over energy, so counts and shares are approximate.", "A shell's centre is the mean energy of the middle 80% of its filled states, over all its element's atoms, and its marks are the means around their 10% and 90% points. Its count includes its share of the bonds, so a formally empty shell has one too.", "Energies are from the Fermi level, and states are counted down to −12 eV, or −17 for Eu 5d. A shell may have gaps between its marks, so its centre is a mean and needn't be a level. Weight in a distant band can pull a mark far out, and the centre too.", "Densities of states are of both spins, and are converged to about 5%, except beside narrow peaks and in dips. Those at the Fermi level are averaged over about 0.1 eV, so beside a steep edge they take in its tail.", "The rest of the states lies in shells that aren't named, such as most elements' outer s, or in no orbital, as between the atoms. Most metals' empty p shells aren't projected on, so their neighbours' counts and shares take in part of that weight.", "The d shell of Eu is wide enough to take in part of the neighbours' states, so its weight in the filled states and at the Fermi level can be too high.", "These states are calculated without spin–orbit coupling, which would split Eu 4f.", "The remaining notes are on the crystal's structure and ground state.", "r²SCAN can make the volume of a compound of divalent Eu 5% too small.", "r²SCAN can choose the wrong magnetic order in a metal."], "caution": "The crystal's structure or ground state is in some doubt; see the notes after the results.", "structure": {"cell": {"a": 3.725, "c": 7.962}, "sites": [["Eu", "1a", 0, 0, 0], ["Mg", "2h", 0.5, 0.5, 0.2738], ["H", "1c", 0.5, 0.5, 0], ["H", "1d", 0.5, 0.5, 0.5], ["H", "4i", 0, 0.5, 0.208]], "relaxed_in": "r²SCAN", "starting_structure": "a calculated one from the Materials Project"}, "values": {"filled_shells": {"Eu 5d": {"electrons_per_atom": 1.8, "centre_eV": -5.19, "lower_mark_eV": -6.8, "upper_mark_eV": -3.3}, "Eu 4f": {"electrons_per_atom": 6.9, "centre_eV": -0.36, "lower_mark_eV": -0.5, "upper_mark_eV": -0.3}, "H 1s": {"electrons_per_atom": 1.4, "centre_eV": -5.07, "lower_mark_eV": -7.2, "upper_mark_eV": -3.6}}, "states_at_the_fermi_level_per_eV_per_atom": 0.011, "mean_states_per_eV_per_atom_in_ranges_from_the_fermi_level": {"−1.5 to 0 eV": 0.52, "−0.3 to 0 eV": 0.48, "0 to 0.3 eV": 0.007, "0 to 1.5 eV": 0.077}, "shares_at_the_fermi_level_percent": {"Eu 4f": 82, "H 1s": 8, "Eu 5d": 8, "the rest": 2}, "states_at_the_fermi_level_per_eV_per_atom_of_its_element": {"Eu 5d": 0.008, "Eu 4f": 0.081, "H 1s": 0.001}}, "ground_state": {"method": "r²SCAN", "program": "our DFT code", "energy_above_hull_meV_per_atom": 0, "magnetic_order": "ferromagnetic", "kind_of_order_is_decided_in_this_method": false}, "notes_on_the_results": {"notes": ["Within 1.5 eV of the Fermi level the density of states, per eV and atom and averaged over about 0.1 eV, is highest (3.14) at −0.35 eV. It stays above half of that from −0.47 to −0.23 eV. Unaveraged, it is under 0.002, as in a gap or a very light band, from about −2.77 to −0.73 eV.", "The remaining notes are on the crystal's structure and ground state.", "The magnetic order is undecided, since the lowest states are too close to rank with confidence.", "The gap depends on the order: in r²SCAN and on the same k-points, another state, with opposed spins and no net moment, has a gap of 0.21 eV.", "r²SCAN puts europium's filled 4f states too high, which often closes a gap, and then makes its magnetic order unreliable. In that functional the crystal's electrons nearly fill whole bands, so the real one may well be a semiconductor."]}, "run_times": {"this_property": ["Our DFT code, r²SCAN single point with density of states (9 atoms, 500 k-points, 2,916-point k-mesh for the density of states, spin-polarised): 18 s on 16 vCPUs (AMD EPYC)."]}}